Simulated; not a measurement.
{"step": "HI* → H* + I*", "covered_by": "PF3*, 3 in the cell, or 2.9 a nm²", "face": "Ir(111)", "about": "Part of a network of reactions for the thermal atomic layer deposition of Ir on itself. The slab was cut from the crystal at rev-vdW-DF2's lattice (a = 3.859 Å), and is 11.1 Å thick, with its lowest 67% of atoms held. In rev-vdW-DF2's tests of this slab with Cl, CO and an adatom, a finer k-mesh than the energies' moved an energy of adsorption by up to 0.02 eV (1.0%), a wider cell (where the site was the same) by 0.05 eV (2.3%), and more held layers by 0.06 eV (2.9%), where the percentages are of those energies' mean size.", "method": "Plane-wave PAW DFT in our DFT code. rev-vdW-DF2 made the structures and vibrations, from starts that learned potentials proposed, and r²SCAN+rVV10, optB88-vdW and RPBE are single points on those structures. optB88-vdW is close kin to rev-vdW-DF2, so their agreement shows little. RPBE has no dispersion, so it binds large fragments too weakly, to the slab and to each other. A star marks what is adsorbed. Energies are electronic, with no zero-point energy unless they say so. PET-MAD ran with D3 dispersion. The slab is Ir96, with its lowest 64 atoms held, in a cell of 1.03 nm² by 27.5 Å, with a dipole correction. Its k-mesh is 2×2 shifted for structures and 3×3 shifted for energies, which are extrapolated from a Gaussian smearing of 0.2 eV. Each energy had a search for lower electronic states. rev-vdW-DF2's also tested for a magnet, and the other methods have spin only where it found one. In a bond or a structure the slab's atoms are marked (s) and the layer's (l), and z is from the slab's highest atom under the layer alone. Atoms count as bonded within 1.22 times the sum of their covalent radii plus 0.1 Å, and hollows of different stacking aren't told apart. Wavenumbers are with the slab held still, so by the reduced mass the stretch of a bond to one of its atoms is too low, by up to about half where that atom is much the lighter. The layer is held still too, so the stretch of a heavy atom's bond to one of its light atoms can be several times too low. The layer's copies are spectators, and whatever the equation names is added to them. Every structure has that same count, which stay whole on the slab but are arranged anew, and its energy is taken against the layer alone, as its own search arranged it, which needn't be the lowest way. What is added can squeeze the spectators into the rest of a small cell, which can cost more than on a wide face at this coverage. Only a metal atom that is added, bare or in a complex, may bond to spectators, and not if one of its ligands is their like. Any other bond to one counts as another species, and so as another step. Whether such a layer would form, or last at a process's temperature, isn't tested here. Each reactant and product is at its lowest found, in a cell of its own with the whole layer.", "the_layer_alone_in_rev-vdW-DF2": {"copies_by_their_bonds": {"P to 1 Ir": 3}}, "search": "The learned potential PET-MAD began 18 scans and 40 guesses with the bonds half made, tried tops in 80 further arrangements of the spectators, and refined the lowest. DFT tried 1 of its lowest paths, and a lower one may exist. Moves between sites, of the spectators too, are taken to be faster than the step.", "known_errors": ["Against 15 barriers of small molecules on Ru, Rh, Ir and NiAl, derived from measurements (three are those of functionals that match molecular beams, one of them RPBE), the mean absolute error was 0.41 eV (46% of the mean size) in rev-vdW-DF2, 0.50 (55%) in r²SCAN+rVV10, 0.35 (39%) in optB88-vdW and 0.16 (18%) in RPBE. On average rev-vdW-DF2 put the 7 from the gas 0.56 eV (77%) too low, the 5 splittings on the surface 0.29 eV (31%) too low and the 3 recombinations 0.28 eV (22%) too high. In rev-vdW-DF2, 29 differences between them of over 0.2 eV (0.87 on average) were 58% off, and 86% had the right sign. So rev-vdW-DF2 missed our pass mark (0.2 eV and 25%, with differences under 50% off and 85% right in sign). RPBE met it. Trends between faces are barely tested. No measured case had a halogen, a precursor or a large ligand, or was on Mo or a silicide.", "That check is of clean faces. Among spectators only two values were checked, water's binding among O on Ru and CO's barrier to burning among O on Rh (with 0.44 of a layer, against the measured 0.5), and the mean absolute error was 0.18 eV (20% of the mean size) in rev-vdW-DF2, 0.33 (37%) in r²SCAN+rVV10, 0.18 (21%) in optB88-vdW and 0.27 (30%) in RPBE. These are too few for a pass.", "A lower arrangement may exist. A fragment that is no step's reactant has seldom had such a start.", "Of 161 random states and tops on covered faces, a search twice as long from another seed found one lower by over 0.1 eV for 29 (18%), by 1.12 eV at most, and only a higher one for 25. It found one for 1 of the 2 that had none.", "In 14 random cases with no spin in the narrower cells, VASP's r²SCAN+rVV10 gave the saddles' heights over their two ends within 0.008 eV of this program's on average (1.0% of their mean size), and 0.04 eV at worst."], "outcome": "The top is a saddle that was converged on DFT's forces, with a negative curvature along its mode. DFT relaxations from its two sides gave the structures before and after it. Those could stop at 0.05 eV/Å, so either may be a shelf and no true minimum. The saddle's mode hardly changes the reacting I–H distance, so it's mainly another motion, such as a turn, a slide or an approach to the slab.", "top_above_the_reactants_eV": {"covered": {"rev-vdW-DF2": 0.11, "r²SCAN+rVV10": 0.07, "optB88-vdW": 0.14, "RPBE": 0.24, "range": "0.17 eV, 121% of their mean size (0.07 eV without RPBE)"}}, "top_above_the_free_molecule_eV": {"covered": {"rev-vdW-DF2": -0.67, "r²SCAN+rVV10": -0.81, "optB88-vdW": -0.68, "RPBE": 0.12, "range": "0.93 eV, 163% of their mean size (0.14 eV without RPBE)", "signs": "differ, but only by RPBE's"}}, "top_above_the_products_eV": {"covered": {"rev-vdW-DF2": 1.75, "r²SCAN+rVV10": 1.95, "optB88-vdW": 1.7, "RPBE": 1.69, "range": "0.26 eV, 15% of their mean size (0.25 eV without RPBE)"}}, "reaction_energy_eV": {"covered": {"rev-vdW-DF2": -1.64, "r²SCAN+rVV10": -1.88, "optB88-vdW": -1.56, "RPBE": -1.44, "range": "0.44 eV, 27% of their mean size (0.32 eV without RPBE)", "signs": "agree"}}, "rates": {"about": "By transition-state theory, at kT/h over the highest in free energy of the top and the two sides, with no tunnelling, diffusion or count of equivalent paths. Where two fragments meet, a constant is per site, and is to be multiplied by both coverages. The adsorbate's atoms vibrate harmonically on a rigid slab, with imaginary modes and those under 50 cm⁻¹ raised to that, which understates the entropy of what is loosely bound. They leave out the layer's own vibrations and the entropy of its arrangements.", "°C": [200, 300, 400], "forward": {"rev-vdW-DF2_zero_point_change_to_the_top_eV": -0.03, "rev-vdW-DF2_prefactor_over_the_top_at_300_°C_per_s": "2.4e+12", "log10_rate_constant_per_s": {"rev-vdW-DF2": [11.5, 11.7, 11.8], "r²SCAN+rVV10": [11.9, 12.0, 12.1], "optB88-vdW": [11.2, 11.5, 11.6], "RPBE": [10.1, 10.5, 10.8], "range": [1.8, 1.5, 1.3], "range_without_RPBE": [0.7, 0.5, 0.5]}}, "backward": {"rev-vdW-DF2_zero_point_change_to_the_top_eV": -0.06, "rev-vdW-DF2_prefactor_over_the_top_at_300_°C_per_s": "1.6e+13", "log10_rate_constant_per_s": {"rev-vdW-DF2": [-4.9, -1.7, 0.5], "r²SCAN+rVV10": [-7.0, -3.5, -0.9], "optB88-vdW": [-4.3, -1.2, 1.0], "RPBE": [-4.2, -1.1, 1.0], "range": [2.8, 2.4, 1.9], "range_without_RPBE": [2.7, 2.3, 1.9]}}, "from_the_gas": {"about": "Of an ideal gas that is trapped at every collision, and then either leaves or takes this step, on 15 sites a nm². It assumes a free way to where the path begins, which may be a ready hole in the layer, so the real chance may be orders of magnitude lower.", "collisions_per_site_and_s_at_10_Pa": [7100.0, 6500.0, 6000.0], "log10_chance_per_collision_if_the_way_in_is_free": {"rev-vdW-DF2": [0.0, 0.0, 0.0], "r²SCAN+rVV10": [0.0, 0.0, 0.0], "optB88-vdW": [0.0, 0.0, 0.0], "RPBE": [-3.7, -3.3, -3.1], "range": [3.7, 3.3, 3.1], "range_without_RPBE": [0.0, 0.0, 0.0]}}}, "in_rev-vdW-DF2": {"apart": {"HI*": "I to 1 Ir", "H*": "H to 1 Ir", "I*": "I to 3 Ir"}, "along_the_path": {"before": {"eV_against_the_top_on_the_structures_mesh": -0.03, "parting_I1–H2_Å": 1.65, "bonded": "I to 1 Ir"}, "top": {"eV_against_the_top_on_the_structures_mesh": 0.0, "parting_I1–H2_Å": 1.68, "bonded": "I to 1 Ir"}, "after": {"eV_against_the_top_on_the_structures_mesh": -1.69, "parting_I1–H2_Å": 3.34, "bonded": "I to 3 Ir; H to 1 Ir"}}, "at_the_top": {"bonds_to_the_slab_Å": {"I1–Ir(s)": [2.71]}, "own_bonds_Å": {"I1–H2": 1.68}, "bader_charge_e": 0.26, "bader_charges_e": {"I1": 0.28, "H2": -0.01}, "work_function_eV": {"the_layer_alone": 5.55, "with_it": 5.1}, "wavenumbers_cm-1": "285i 33 72 94 259 1786", "to_the_nearest_spectators_Å": ["H2–F(l) 2.61", "I1–F(l) 3.51", "I1–F(l) 4.18"], "structure_Å": "I1 0.00 0.00 2.54; H2 -1.65 -0.17 2.26; Ir(s) 0.27 0.05 -0.16; F(l) -3.84 1.07 2.94; F(l) 3.14 -1.53 2.89; F(l) -1.33 -3.94 2.94"}}, "doubts": ["The barrier to getting through the layer from the gas has no estimate here, and may be what limits this step."], "run_times": ["a search for a fragment's layers with the learned potential PET-MAD (128 atoms): 2,328 s on 16 vCPUs (AMD EPYC).", "anneals by molecular dynamics, and relaxations with a learned potential, and not DFT (108 atoms): 124 s on one shared H100.", "relaxations with a learned potential, and not DFT (108 atoms): 2 s on one shared H100.", "rev-vdW-DF2 relaxation of a slab in our DFT code, 5 runs (108 atoms): 72 to 201 s each on 16 vCPUs (AMD EPYC).", "rev-vdW-DF2 single point on a slab in our DFT code, with a search for lower electronic states, 3 runs (108 to 110 atoms): 36 to 534 s each on 16 vCPUs (AMD EPYC).", "a search for a fragment's poses with the learned potential PET-MAD (98 atoms): 182 s on 16 vCPUs (AMD EPYC).", "a search for a fragment's poses among spectators with the learned potential PET-MAD (110 atoms): 707 s on 16 vCPUs (Intel Xeon).", "a search for a step's saddles with the learned potential PET-MAD (110 atoms): 2,947 s on 16 vCPUs (AMD EPYC).", "rev-vdW-DF2 search for a saddle and its ends in our DFT code, with the learned potential PET-MAD choosing the steps (110 atoms): 1,344 s on 16 vCPUs (Intel Xeon).", "r²SCAN+rVV10 single point on a slab in our DFT code, with a search for lower electronic states, 2 runs (108 to 110 atoms): 253 to 349 s each on 16 vCPUs (AMD EPYC).", "optB88-vdW single point on a slab in our DFT code, with a search for lower electronic states, 2 runs (108 to 110 atoms): 64 to 109 s each on 16 vCPUs (AMD EPYC).", "RPBE single point on a slab in our DFT code, with a search for lower electronic states, 2 runs (108 to 110 atoms): 71 to 88 s each on 16 vCPUs (AMD EPYC).", "rev-vdW-DF2 force constants of an adsorbate by finite differences in our DFT code (110 atoms): 274 s on 16 vCPUs (AMD EPYC)."]}